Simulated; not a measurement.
{"formula": "Bi2WO4(TeO3)2", "space_group": "C2/c", "property": "point defect", "of": {"defect": "Er on Bi's site"}, "method": {"name": "r²SCAN+rVV10 supercell at one k-point, searched from several starting structures in PBEsol, corrected for its size, and set against HSE06's band edges, with the 4f electrons of Er held in the core, as many as Er³⁺ has", "program": "VASP 6.6.1, with our DFT code for the band edges and the permittivity, and pydefect 0.10.1 for the correction", "known_error": "This sort of defect wasn't checked systematically, but donors' levels deeper than 0.1 eV were 0.4 eV from measured ones on average, and anion vacancies' 0.6 eV; any level at which the 4f shell of Er gains or loses an electron is missing, and so is any charge that needs one, and localised holes were up to 0.8 eV too deep; formation energies were 0.5 eV off for Schottky and Frenkel pairs, nearly all in halides, and a like calculation of neutral oxygen vacancies was 0.8 eV off."}, "notes": ["Charges from +2 to −2 were calculated, in a supercell of 90 atoms whose images lie 10.4 Å apart. There, at one mean-value k-point, away from Γ, VASP relaxed 16 defect structures with PBEsol, and then, with r²SCAN+rVV10, the best at each charge that the defect held. A relaxation stops, often at its first step in the second functional, once it is predicted to gain under 4 meV more in the first or 8 meV in the second, and that gain is counted. One that runs out of steps may have up to 50 meV left. The size correction (after Kumagai and Oba) uses a static permittivity of 17 to 32 by axis.", "The 4f electrons of Er are held in the core, so any band edge, level or trapping that they would bring is left out.", "O₂ is taken as no richer than at 1000 K and 1 bar, and all else is at 0 K.", "An electron that might trap itself beside it wasn't sought. Only the nearest neighbours are listed, so longer bonds may be left out. In such a compound of Bi and W, HSE06's gap may be too wide as well as too narrow, and the levels' depths err with it. The edges' error also passes into the formation energies of charged states, and of those with a shallow or localised carrier.", "The remaining notes are on the crystal's structure and ground state.", "Without spin–orbit coupling, a wide gap in r²SCAN+rVV10 of an oxide of Bi is typically within about 10% of the measured edge of absorption.", "With spin–orbit coupling a gap in r²SCAN+rVV10 is usually too narrow, so it needn't be nearer the real one than the gap without."], "caution": "The crystal's structure or ground state is in some doubt; see the notes after the results.", "values": {"host_band_gap_eV": 3.9, "stable_charges": [1, 0], "transition_levels": [{"charges": "+1/0", "above_valence_band_eV": 0.32, "below_conduction_band_eV": 3.59, "kind": "hole localised at the defect"}], "formation_energy_with_fermi_level_at_valence_band_top_eV": {"+2": 0.19, "+1": 0.02, "0": 0.33}, "formation_energy_with_fermi_level_in_mid_gap_eV": 0.33, "growth_for_these_energies": {"favours_the_defect": "most", "chemical_potentials_from_elements_at_0_K_eV": {"Er": -9.19, "Bi": -2.19}, "in_equilibrium_with": ["solid Bi₂WO₆ from the Materials Project", "solid Er₂Te₄O₁₁ from the Materials Project", "solid Bi₂W₃O₁₀(TeO₃)₂ from the Materials Project"]}, "unpaired_electrons_outside_4f_shells": {"+1": 1, "0": 0}, "capture_of_a_carrier": {"charge_before": 1, "captures": "electron", "zero_phonon_line_eV": 3.59, "relaxation_energy_eV": 1.25, "mean_phonon_energy_meV": 45, "huang_rhys_factor": 27.4, "classical_barrier_to_nonradiative_capture_eV": 1.1, "emission_peak_if_radiative_eV": 2.34, "emission_width_at_300_K_eV": 0.67}}, "structure": {"cell": {"a": 12.478, "b": 5.584, "c": 12.224, "beta": 91.19}, "sites": [["Bi", "8f", 0.0921, 0.2443, 0.0463], ["W", "4e", 0, 0.8142, 0.25], ["Te", "8f", 0.1928, 0.2682, 0.3581], ["O", "8f", 0.0021, 0.0961, 0.8998], ["O", "8f", 0.0761, 0.3942, 0.4383], ["O", "8f", 0.1101, 0.3849, 0.7409], ["O", "8f", 0.1156, 0.1096, 0.2453], ["O", "8f", 0.2186, -0.0024, 0.4499]], "relaxed_in": "r²SCAN+rVV10", "starting_structure": "a calculated one from the Materials Project"}, "ground_state": {"method": "r²SCAN+rVV10", "program": "our DFT code", "energy_above_hull_meV_per_atom": 0, "magnetic_order": "none"}, "notes_on_the_results": {"notes": ["Aligned by the mean electrostatic potential, HSE06's valence-band top lies 0.50 eV below r²SCAN+rVV10's, and its conduction-band bottom 0.35 eV above r²SCAN+rVV10's, whose gap is 3.06 eV with the supercell's settings. These values leave out spin–orbit coupling, which narrows the ground state's gap by 0.27 eV. Unless it is said below, a deep level stays put while those edges move, so its depth changes by that edge's shift.", "At the level (+1/0) the hole is localised on a single O (one with 1 Bi, 1 Er and 1 W neighbours). Its energy is taken from the orbital that it empties, in the distorted cell with that orbital filled, since r²SCAN would spread it out, and moves with the valence-band top from r²SCAN to HSE06.", "At a charge of 0, it has 7 O at 2.23 to 2.52 Å, where Bi had 6 O at 2.25 to 2.56 Å. At a charge of +1 the defect has the localised hole. 70% of its orbital is on one O, with 16% in all on two more O nearby. The first O's bond to W, of 1.88 Å, lengthens by 0.12 Å, its bond to Er, of 2.27 Å, lengthens by 0.07 Å, and its bond to Bi, of 2.33 Å, lengthens by 0.18 Å. Farther out, one O at 2.72 Å moves most, by 0.31 Å.", "At a charge of +2 it or the atoms near it can rearrange, but the best such structure that was found misses being stable by 0.17 eV where it comes nearest: it has 8 O at 2.24 to 2.57 Å, where Bi had 6 O at 2.25 to 2.56 Å, and lies 0.3 Å off the site, and 2 O atoms have moved 0.6 to 0.8 Å off their sites, and two O have formed a bond of 1.50 Å.", "At a charge of +1 the defect can capture an electron from the conduction-band bottom, which frees 3.59 eV. The atoms then move, by 4.7 amu^½ Å in mass-weighted distance, and give 1.25 eV to phonons, so the emission peaks at 2.34 eV. Of that relaxation, 0.24 eV is the correction for the cell's size, mostly for the ions' polarisation beyond it. The motion and its forces are only those within the cell. By the forces that set off that motion, the phonons' mean energy is 45 meV, and so the Huang–Rhys factor is 27. That makes the band 0.56 eV wide at half its height in the cold, and 0.67 eV at 300 K. The two states' parabolas cross 1.1 eV up, which is the classical barrier to capture without light. Any error in HSE06's gap passes into these energies. Stiff modes rule the phonons' mean energy, so the Huang–Rhys factor is a lower bound. This isn't the light of a transition within Er's own d or f shells, which wasn't calculated. The electron is taken from its band's edge, though by this method it first traps itself in this crystal, by 0.42 eV, which would lower the zero-phonon line by as much. In our tests in GaN, this method's emission peaks were 0.15 to 0.9 eV too low.", "The remaining notes are on the crystal's structure and ground state.", "The ground state's band edges weren't searched for again with spin–orbit coupling, so its gap with that may be too wide."]}, "run_times": {"this_property": ["Our DFT code, r²SCAN single point (30 atoms, 24 k-points): 17 s on 4 vCPUs (AMD EPYC).", "Our DFT code, r²SCAN single point (30 atoms, 108 k-points): 17 s on 16 vCPUs (AMD EPYC).", "Our DFT code, r²SCAN single point with band energies, 2 runs (30 atoms, 24 k-points): 10 s (bands at 44 k-points) and 10 s (bands at 12 k-points) on 16 vCPUs (AMD EPYC).", "Our DFT code, HSE06 single point with band energies (30 atoms, 24 k-points, bands at 1 k-point): 2.9 min on 16 vCPUs (AMD EPYC).", "Our DFT code, r²SCAN single point with band energies (30 atoms, 60 k-points, bands at 4 k-points): 19 s on 16 vCPUs (Intel Xeon).", "Our DFT code, r²SCAN DFPT Γ-point phonons, permittivity and Born charges with their ground state (30 atoms, 24 k-points, further k-points of its own for the field's response): 1.8 min on 16 vCPUs (Intel Xeon).", "pydefect, finite-size charge corrections, 20 runs: 2 to 6 s each on 4 vCPUs, summing to 53 s.", "Its runs, timed or not, include those on the perfect crystal, and any on an element, but not those behind its hull of competing phases."]}}